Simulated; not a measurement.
{"formula": "Gd4Mo4O11", "space_group": "Pbam", "property": "a calculation that gave no result", "of": {"calculation": "the dielectric response"}, "method": {"name": "the dielectric response, for the crystal as relaxed in r²SCAN+U (U = 2.7 eV on Mo)", "program": "dft"}, "notes": ["Perturbation theory here doesn't take r²SCAN+U with spin. So this calculation moves atoms for the vibrations and the Born charges, and takes the electronic permittivity from HSE06, or failing that from PBEsol. It also repeats the whole in PBEsol, for comparison.", "The remaining notes are on the crystal's structure and ground state.", "The gap in r²SCAN+U may be too narrow, but a U on Mo or W can also open a gap in a crystal that is really a metal.", "r²SCAN+U can choose the wrong magnetic order, or give one to a crystal that really has none."], "caution": "The crystal's structure or ground state is in some doubt; see the notes after the results.", "structure": {"cell": {"a": 10.895, "b": 16.175, "c": 5.854}, "sites": [["Gd", "4g", 0.0821, 0.0975, 0], ["Gd", "4g", 0.179, 0.7755, 0], ["Gd", "4h", 0.1026, 0.2365, 0.5], ["Gd", "4h", 0.1134, 0.9209, 0.5], ["Mo", "4g", 0.0988, 0.4278, 0], ["Mo", "4h", 0.0938, 0.4335, 0.5], ["Mo", "8i", 0.1363, 0.5877, 0.2513], ["O", "4e", 0, 0, 0.2533], ["O", "4g", 0.0463, 0.6578, 0], ["O", "4g", 0.2334, 0.5203, 0], ["O", "4h", 0.0415, 0.6559, 0.5], ["O", "4h", 0.2339, 0.521, 0.5], ["O", "8i", 0.0343, 0.8267, 0.2514], ["O", "8i", 0.1928, 0.3609, 0.259], ["O", "8i", 0.2292, 0.174, 0.2383]], "relaxed_in": "r²SCAN+U (U = 2.7 eV on Mo)", "starting_structure": "a measured one from the Crystallography Open Database"}, "ground_state": {"method": "r²SCAN+U", "program": "dft", "energy_above_hull_meV_per_atom": 112, "magnetic_order": "antiferromagnetic"}, "notes_on_the_results": {"notes": ["It was stopped before it finished.", "The remaining notes are on the crystal's structure and ground state.", "The lowest calculated mixture of competing phases rests on the fitted energy of Mo, with which that metal's compounds are usually off by 0.1 eV for each of its atoms, and seldom by over 0.3. Alloys and other metal-rich compounds of Mo are left out in r²SCAN+U, and one of them might lower the mixture.", "In its magnetic order, a distortion shifts atoms by up to 0.04 Å, which is averaged out in the structure that is given.", "A U works against bonds between atoms of Mo or W, and favours moments in their place. In this crystal, atoms of Mo or W have moments, and their polyhedra share edges or faces. Not all such neighbours really bond. But if these do, their moments, their couplings and the gap may be false, and a form with shorter bonds may be more stable. An oxide may also seem much more stable than it is: of 36 with such moments, the U lowered the energy above the hull in 28, and by over 100 meV per atom in 11."]}, "run_times": {"this_calculation": ["r²SCAN+U finite-difference Γ-point phonons with their ground state, unfinished (76 atoms, 18 k-points, spin-polarised): 12 h on 16 vCPUs (AMD EPYC)."]}}